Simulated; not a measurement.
{"material": "amorphous Ta₅₈Y₃₄Zr₈ oxide", "nominal_atomic_percent": {"O": 67.95, "Ta": 18.59, "Y": 10.9, "Zr": 2.56}, "how_its_cells_were_made": "The learned potential PET-MAD-S 1.6 cooled 6 melts of about 102 atoms (starting temperature 4300 to 4500 K) at 94 to 99 K/ps, with its pressure corrected to DFT's, to 45% of their starting temperature, and then to 300 K in a few ps. VASP, in r²SCAN+rVV10 without spin, then relaxed each glass's atoms and volume at 0 K. Springs kept the hot anions from pairing. So fast a quench leaves more disorder than a real glass has, and the composition may really crystallise or unmix.", "cell": "Number 3 of 6. One cell's values scatter about the glass's.", "atoms_in_the_cell": {"O": 70, "Ta": 19, "Y": 11, "Zr": 3}, "structure": {"method": "A learned potential's quench, last relaxed in r²SCAN+rVV10 by our DFT code.", "cubic_cell_side_angstrom": 11.321, "positions_angstrom": {"O": [[6.4, 10.11, 2.3], [7.7, 8.69, 7.5], [2.95, 3.71, 10.23], [9.66, 5.02, 2.41], [2.56, 6.46, 6.42], [0.24, 5.13, 4.49], [8.82, 11.32, 8.09], [5.15, 1.5, 5.99], [9.02, 10.05, 0.18], [10.21, 3.27, 8.87], [8.77, 11.2, 5.52], [4.09, 1.21, 8.84], [7.88, 3.22, 0.76], [3.15, 4.57, 4.61], [7.23, 2.78, 9.47], [1.52, 7.17, 3.46], [3.23, 8.3, 1.71], [0.26, 9.55, 3.37], [0.49, 2.83, 6.49], [4.09, 10.46, 3.61], [0.28, 10.43, 0.11], [2.1, 10.86, 2.14], [3.33, 3.29, 7.08], [8.65, 7.47, 1.2], [9.07, 3.38, 6.48], [6.08, 10.98, 7.95], [7.16, 5.57, 1.64], [8.76, 1.13, 2.08], [3.73, 6.02, 0.58], [0.55, 7.5, 7.74], [6.8, 0.3, 0.11], [1.53, 4.76, 2.18], [10.15, 5.83, 6.81], [1.91, 8.92, 5.46], [10.51, 3.13, 0.75], [1.44, 1.42, 10.58], [2.48, 0.29, 7.12], [7.75, 3.39, 3.32], [9.16, 5.08, 10.5], [4.13, 7.96, 4.2], [0.02, 11.17, 5.55], [2.07, 2.14, 2.09], [10.19, 8.7, 5.89], [2.0, 7.13, 10.19], [3.23, 2.01, 4.44], [10.57, 9.33, 8.82], [5.32, 7.29, 6.63], [9.05, 9.96, 2.96], [2.77, 9.84, 10.61], [6.25, 5.66, 10.34], [10.62, 2.48, 3.64], [1.07, 4.89, 8.31], [10.02, 7.31, 3.42], [4.31, 9.9, 6.27], [5.28, 3.54, 0.26], [6.65, 9.94, 5.21], [8.06, 7.55, 9.84], [4.02, 5.87, 8.89], [3.84, 0.75, 0.56], [0.16, 7.02, 1.09], [5.14, 4.65, 2.97], [9.36, 1.3, 10.53], [7.61, 5.8, 7.66], [6.01, 4.08, 5.9], [4.99, 8.13, 10.45], [6.8, 7.72, 3.42], [5.51, 1.9, 2.48], [8.11, 5.79, 4.73], [0.15, 0.52, 8.37], [2.98, 8.41, 8.02]], "Ta": [[3.33, 8.09, 11.16], [6.31, 3.56, 2.08], [7.9, 10.95, 1.39], [7.91, 6.24, 11.16], [4.39, 0.3, 7.14], [4.23, 3.31, 5.54], [3.73, 8.08, 6.25], [8.79, 3.04, 10.37], [10.14, 10.04, 4.59], [8.24, 6.57, 2.95], [2.1, 6.57, 8.34], [5.71, 9.28, 3.82], [9.42, 2.93, 2.34], [7.74, 4.73, 6.19], [2.06, 11.27, 0.28], [4.36, 4.92, 10.56], [0.08, 5.96, 2.61], [10.85, 4.19, 7.38], [7.58, 10.43, 6.97]], "Y": [[6.09, 7.23, 8.65], [9.53, 7.6, 8.09], [0.44, 7.04, 5.49], [1.35, 3.3, 0.47], [3.45, 6.03, 2.92], [0.98, 9.92, 7.33], [5.47, 1.58, 10.47], [10.08, 1.24, 6.71], [10.45, 8.91, 1.46], [2.01, 2.04, 8.44], [1.33, 3.22, 4.08]], "Zr": [[10.3, 10.98, 9.87], [3.7, 1.01, 2.68], [2.31, 9.19, 3.42]]}}, "density": {"method": "The volume that VASP's r²SCAN+rVV10 gave after the learned potential's quench.", "known_error": "It was 4% from the measured density (root mean square) in 45 oxide glasses and dense films.", "g_per_cm3": 6.65}, "thermal_conductivity": {"method": "Calculated by the harmonic theory of Allen and Feldman, in r²SCAN+rVV10 without spin, by our plane-wave PAW DFT code. That relaxed the cell's atoms again at its volume, to 0.003 eV/Å, and found its force constants by perturbation theory, at 500 eV and Γ. They were interpolated to 4×4×4 wavevectors, with the long-ranged forces of the Born charges. A mode's diffusivity sums its couplings to the others by the heat flux, and we gave that sum's delta function a Gaussian's standard deviation of 1 meV, which is four spacings of the lower half of the modes. The modes have Bose–Einstein statistics, and the structure is frozen at every temperature. Anharmonicity, the long free paths of sound waves, any electrons' heat and a film's interfaces are left out.", "known_error": "It usually reads low, and it failed its check on films. For about 55 bulk oxide glasses at room temperature, it gave a median 0.8 of the measured value, and 0.65 to 1.1 for eight in ten. About a quarter of those were measured as diffusivities, which we multiplied by our own heat capacities. For 19 oxide and nitride films the median was 0.8 too, but that range was 0.5 to 1.6, and it predicted the changes between one laboratory's films no better than assuming none. In–Zn and In–Ga–Zn oxides read 0.45 to 0.75, and no oxide of Hf or Zr could be checked. Other temperatures are nearly unchecked, and the cold values can be much lower still, as Si₃N₄'s was at 100 K.", "at_300_k_w_per_m_k": 0.718, "along_x_y_and_z_at_300_k_w_per_m_k": [0.774, 0.721, 0.659], "by_temperature_w_per_m_k": {"100 K": 0.377, "150 K": 0.509, "200 K": 0.602, "250 K": 0.669, "300 K": 0.718, "400 K": 0.781, "500 K": 0.816, "600 K": 0.838}}, "dielectric_response": {"method": "Perturbation theory in r²SCAN+rVV10 by our DFT code, on a shifted 2×2×2 mesh, with the ions' part from the harmonic modes at Γ. One soft mode can dominate that part in a cell.", "known_error": "These weren't themselves checked against measurements. In 356 oxide cells both constants were a median 2% above those of a method in VASP, whose static constant erred by about 25% against measured oxides. That one was 1.6 to 1.8 times too high for five of nine films with much La or Zr, and only 0.4 to 0.6 of the four highest measured constants, those of Nb₂O₅, SrTa₂O₆, LaLuO₃ and a bismuth borate.", "electronic_dielectric_constant": 4.02, "static_dielectric_constant": 17.3, "mean_born_charges_e": {"O": -2.4, "Ta": 5.66, "Y": 3.98, "Zr": 5.46}}, "run_times": ["r²SCAN+rVV10 relaxation, perturbation theory with a field and Allen–Feldman sums in our DFT code (103 atoms): 669 s on 16 vCPUs (AMD EPYC)."]}